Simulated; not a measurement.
{"step": "Zr(C2H5)I3* → Zr(C2H4)I3* + H*", "face": "D0₂₃-ZrAl₃(110)", "about": "Part of a network of reactions for the thermal atomic layer deposition of ZrAl3 on itself. The slab was cut from the crystal at rev-vdW-DF2's lattice (a = 4.007, c = 17.296 Å), and is 8.6 Å thick, with its lowest 57% of atoms held and Al outermost. In rev-vdW-DF2 it had the lowest surface energy of 26 endings of 5 low-index faces that aren't polar, each in its smallest cell, at chemical potentials midway between those of the film's equilibria with its two neighbouring solids. In rev-vdW-DF2's tests of this slab with Cl, CO and an adatom, a finer k-mesh than the energies' moved an energy of adsorption by up to 0.03 eV (1.9%), a wider cell (where the site was the same) by 0.01 eV (0.7%), and more held layers by 0.05 eV (3.6%), where the percentages are of those energies' mean size. The film is taken to be this form of the crystal, though it may grow in another, or be amorphous.", "method": "Plane-wave PAW DFT in our DFT code. rev-vdW-DF2 made the structures and vibrations, from starts that learned potentials proposed, and r²SCAN+rVV10, optB88-vdW and RPBE are single points on those structures. optB88-vdW is close kin to rev-vdW-DF2, so their agreement shows little, and RPBE has no dispersion, so it binds large fragments too weakly. A star marks what is adsorbed. Each fragment is alone in its cell on a clean face, where a film that grows is crowded and rough. Energies are electronic, with no zero-point energy unless they say so. The slab is Al66Zr18, with its lowest 48 atoms held, in a cell of 1.47 nm² by 27.5 Å, with a dipole correction. Its k-mesh is 2×2 shifted for structures and 3×3 shifted for energies, which are extrapolated from a Gaussian smearing of 0.2 eV. Each energy had a search for lower electronic states. rev-vdW-DF2's also tested for a magnet, and the other methods have spin only where it found one. Wavenumbers are with the slab held still, so by the reduced mass the stretch of a bond to one of its atoms is too low, by up to about half where that atom is much the lighter. Reactants and products are each at their lowest found, and apart, from runs that aren't among those timed here. Atoms count as bonded within 1.22 times the sum of their covalent radii plus 0.1 Å, and hollows of different stacking aren't told apart.", "search": "The learned potential PET-MAD began 18 scans and 40 guesses with the bonds half made, and refined the lowest, which it also tried at 24 other places. Another learned potential climbed from 32 copies of the lowest tops. DFT tried 3 of the lowest paths, and a lower one may exist. Moves between sites and conformers are taken to be faster than the step. One calculator jumped between all these structures, which is the likely cause of any warning on its trajectory's energy.", "known_errors": ["Against 15 barriers of small molecules on Ru, Rh, Ir and NiAl, derived from measurements (three are those of functionals that match molecular beams, one of them RPBE), the mean absolute error was 0.41 eV (46% of the mean size) in rev-vdW-DF2, 0.50 (55%) in r²SCAN+rVV10, 0.35 (39%) in optB88-vdW and 0.16 (18%) in RPBE. On average rev-vdW-DF2 put the 7 from the gas 0.56 eV (77%) too low, the 5 splittings on the surface 0.29 eV (31%) too low and the 3 recombinations 0.28 eV (22%) too high. In rev-vdW-DF2, 29 differences between them of over 0.2 eV (0.87 on average) were 58% off, and 86% had the right sign. So rev-vdW-DF2 missed our pass mark (0.2 eV and 25%, with differences under 50% off and 85% right in sign). RPBE met it. Trends between faces are barely tested. No measured case had a halogen, a precursor or a large ligand, or was on Mo or a silicide.", "In all 26 whole reactions that were checked against tabulated enthalpies (of metal halides, carbonyls and RuO₄), all four methods put the way from the gaseous precursor to the film too far uphill, by a mean 1.6 to 1.9 eV a molecule (47% to 57% of the mean size). Their spread doesn't show this error, and how it's shared among the steps is unknown.", "A random 162 steps were searched again on PET-MAD alone, about three times as hard and from another seed. In rev-vdW-DF2 its top was over 0.1 eV lower (about 14% of a typical barrier) in 24, and that much higher in 11. Only 10 of the lower ones were converged saddles that lead to the products, and those were at most 0.5 eV lower.", "As a test of the program alone, VASP made r²SCAN+rVV10 single points on the same structures for 1099 steps of smaller fragments without spin. Its barriers differed from our DFT code's by a mean 0.004 eV (0.6% of their mean size), and by at most 0.03."], "outcome": "The top is a saddle that was converged on DFT's forces, with a negative curvature along its mode. DFT relaxations from its two sides gave the structures before and after it. Those could stop at 0.05 eV/Å, so either may be a shelf and no true minimum.", "top_above_the_reactants_eV": {"rev-vdW-DF2": 0.7, "r²SCAN+rVV10": 0.7, "optB88-vdW": 0.71, "RPBE": 0.62, "range": "0.09 eV, 13% of their mean size (0.01 eV without RPBE)"}, "reaction_energy_eV": {"rev-vdW-DF2": -0.01, "r²SCAN+rVV10": -0.01, "optB88-vdW": -0.03, "RPBE": 0.06, "range": "0.09 eV, of values near zero (0.02 eV without RPBE)", "signs": "too near zero to tell"}, "rates": {"about": "By transition-state theory, at kT/h over the highest in free energy of the top and the two sides, with no tunnelling, diffusion or count of equivalent paths. Where two fragments meet, a constant is per site, and is to be multiplied by both coverages. The adsorbate's atoms vibrate harmonically on a rigid slab, with imaginary modes and those under 50 cm⁻¹ raised to that, which understates the entropy of what is loosely bound.", "°C": [200, 300, 400], "forward": {"rev-vdW-DF2_zero_point_change_to_the_top_eV": -0.13, "rev-vdW-DF2_prefactor_over_the_top_at_300_°C_per_s": "8.9e+12", "log10_rate_constant_per_s": {"rev-vdW-DF2": [6.8, 7.9, 8.7], "r²SCAN+rVV10": [6.8, 7.9, 8.7], "optB88-vdW": [6.7, 7.8, 8.7], "RPBE": [7.6, 8.6, 9.3], "range": [0.9, 0.8, 0.6], "range_without_RPBE": [0.1, 0.1, 0.0]}}, "backward": {"rev-vdW-DF2_zero_point_change_to_the_top_eV": 0.04, "rev-vdW-DF2_prefactor_over_the_top_at_300_°C_per_s": "3.5e+13", "log10_rate_constant_per_s": {"rev-vdW-DF2": [5.6, 7.0, 8.0], "r²SCAN+rVV10": [5.5, 6.9, 8.0], "optB88-vdW": [5.2, 6.7, 7.8], "RPBE": [7.1, 8.3, 9.1], "range": [1.9, 1.6, 1.3], "range_without_RPBE": [0.4, 0.3, 0.2]}}}, "in_rev-vdW-DF2": {"apart": {"Zr(C2H5)I3*": "Zr to 4 Al and 1 Zr; C to 1 Al; I to 1 Al (×3)", "Zr(C2H4)I3*": "Zr to 4 Al and 1 Zr; C to 1 Al (×2); I to 1 Al (×3)", "H*": "H to 2 Al"}, "along_the_path": {"before": {"eV_against_the_top_on_the_structures_mesh": -0.16, "parting_C5–H6_Å": 1.2, "bonded": "Zr to 4 Al and 1 Zr; I to 1 Al (×2); I to 2 Al"}, "top": {"eV_against_the_top_on_the_structures_mesh": 0.0, "parting_C5–H6_Å": 1.6, "bonded": "Zr to 4 Al and 1 Zr; H to 1 Al; I to 1 Al (×2); I to 2 Al"}, "after": {"eV_against_the_top_on_the_structures_mesh": -0.11, "parting_C5–H6_Å": 2.29, "bonded": "Zr to 4 Al and 1 Zr; H to 1 Al; I to 1 Al (×2); I to 2 Al"}}, "at_the_top": {"bonds_to_the_slab_Å": {"Zr1–Al(s)": [2.97, 3.16, 3.25, 3.33], "Zr1–Zr(s)": [3.15], "H6–Al(s)": [1.93], "I9–Al(s)": [2.76], "I10–Al(s)": [2.77], "I11–Al(s)": [2.77, 2.96]}, "own_bonds_Å": {"Zr1–C2": 2.46, "Zr1–C5": 2.63, "C2–C5": 1.4, "Zr1–H6": 1.97, "Zr1–I9": 2.95, "Zr1–I10": 2.97, "Zr1–I11": 3.19}, "bader_charge_e": -1.16, "bader_charges_e": {"Zr1": 1.45, "C2": -0.24, "C5": -0.1, "I9": -0.63, "I10": -0.65, "I11": -0.68}, "work_function_eV": {"clean": 4.21, "with_it": 4.08}, "d_band_centre_of_the_bonded_atoms_when_clean_eV": 1.24, "largest_move_of_a_slab_atom_Å": 0.14, "wavenumbers_cm-1": "579i 22 30 37 55 60 64 83 87 94 111 119 129 145 168 230 341 415 438 707 790 831 1014 1103 1202 1221 1398 1442 1493 3014 3061 3094 3147", "structure_Å": "Zr1 0.00 0.00 1.67; C2 -0.15 -0.92 3.95; H3 0.69 -0.49 4.49; H4 -1.14 -0.65 4.32; C5 0.03 -2.12 3.24; H6 0.28 -1.95 1.67; H7 0.98 -2.64 3.29; H8 -0.84 -2.76 3.05; I9 2.83 0.09 2.51; I10 -0.26 2.71 2.86; I11 -3.11 -0.23 2.35; Zr(s) -0.01 0.41 -1.45; Al(s) -0.53 2.89 0.10; Al(s) -2.45 0.97 -0.07; Al(s) 2.63 -0.11 -0.23; Al(s) 0.56 -2.22 -0.22; Al(s) -4.53 -1.21 -0.05"}}, "run_times": ["a search for a fragment's poses with the learned potential PET-MAD (95 atoms): 696 s on 16 vCPUs (Intel Xeon).", "a search for a step's saddles with the learned potential PET-MAD (95 atoms): 548 s on 16 vCPUs (AMD EPYC).", "rev-vdW-DF2 search for a saddle and its ends in our DFT code, with the learned potential PET-MAD choosing the steps (95 atoms): 578 s on 16 vCPUs (AMD EPYC).", "rev-vdW-DF2 relaxation of a slab in our DFT code (84 atoms): 34 s on 16 vCPUs (Intel Xeon).", "rev-vdW-DF2 single point on a slab in our DFT code, with a search for lower electronic states, 3 runs (84 to 95 atoms): 20 to 630 s each on 16 vCPUs (AMD EPYC, Intel Xeon).", "r²SCAN+rVV10 single point on a slab in our DFT code, with a search for lower electronic states, 2 runs (84 to 95 atoms): 112 to 137 s each on 16 vCPUs (AMD EPYC).", "optB88-vdW single point on a slab in our DFT code, with a search for lower electronic states, 2 runs (84 to 95 atoms): 71 to 124 s each on 16 vCPUs (AMD EPYC, Intel Xeon).", "RPBE single point on a slab in our DFT code, with a search for lower electronic states, 2 runs (84 to 95 atoms): 30 to 101 s each on 16 vCPUs (AMD EPYC, Intel Xeon).", "searches for saddles and their ends with a learned potential, and not DFT (95 atoms): 16 s on one shared H100.", "rev-vdW-DF2 force constants of an adsorbate by finite differences in our DFT code, 2 runs (95 atoms): 774 to 878 s each on 16 vCPUs (Intel Xeon)."]}